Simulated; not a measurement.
{"conductor": "Al (fcc)", "boundary": "Σ3 (112)[1-10] symmetric tilt boundary", "disorientation_deg": 60.0, "guest": "Mg", "series": ["The resistance that guests add to the Σ3 (112)[1-10] symmetric tilt boundary of Al (fcc)", "The resistance that Mg adds to conductors' grain boundaries"], "method": "Landauer transmission at zero bias between two semi-infinite perfect crystals, from plane-wave PAW DFT in our DFT code, in r²SCAN, PBEsol and LAK (the meta-GGA of Lebeda, Aschebrock and Kümmel), all on one structure. The junction's potential comes from a slab of 60 atoms, with about 15 Å or more of each crystal, k-points that span 38 Å or more, a Gaussian smearing of 0.1 eV and no search for lower electronic states. Each crystal's potential comes from a bulk run of its own. The plane waves fade out smoothly around 300 eV in r²SCAN, 300 eV in PBEsol and 570 eV in LAK. The conductance per area, G, is averaged over the electrons' energies at 300 K, with the atoms at rest, and is summed over 1,750 inequivalent k-points in r²SCAN, which the program refined. With G₁ and G₂ the perfect crystals' ballistic conductances, the specific resistance is 1/G − (1/G₁ + 1/G₂)/2, a formula that takes the arriving electrons' directions to be randomised. 1 fΩ m² is 10⁻¹⁵ Ω m². Those sizes and methods are of the cell with 5.12 guests per nm². The clean boundary has the same cutoffs, in its own repeat.", "structure_found_by": "The clean boundary is flat, ordered and at 0 K. 2,424 trials on interatomic potentials, ranked by the learned potential PET-MAD, proposed its forms. r²SCAN relaxed the best in a periodic bicrystal, whose boundaries are about 13 Å apart, and this is the lowest that ended soundly, or the simplest that ties with it. It was then set between two perfect crystals at r²SCAN's lattice, which were held at the offset of that bicrystal's grains, and r²SCAN relaxed the 20 Å between them again, in a slab with about 7 Å or more of each. At 1.28 guests per nm², a learned potential proposed the guest's sites, r²SCAN relaxed 6 of them, and the lowest sound one was taken. Each denser cell starts from that site in a smaller repeat, with no new search, so it needn't be the lowest form at its coverage, and whether it would form wasn't calculated. Every cell was relaxed as a bicrystal with guests at one of its two boundaries, whose grains could part and slide, and then between perfect crystals as the clean one was. The guests are an ordered array, and not a random one. The dilute guest had no moment over 0.1 μB, so no cell has spin.", "tests": "On 15 ordered grain boundaries in 11 conductors, 25 Å of each crystal in the slab changed the resistance by at most 0.5%. Relaxing a region about 10 Å thicker around each of those boundaries changed its resistance by at most 2%. As a second code, SIESTA with TBtrans repeated 200 of our smaller ordered boundaries in PBEsol, on the same structures and by the same formula. Of those, 95 had a guest, and 183 were drawn at random. It gave no result on 2 more. Our DFT code's whole resistance differed from SIESTA's by a median 1.3%, and by at most 20%. In seven null tests, in which the guest was the host's own atom in a shaken supercell, the resistance came within 1.5% of the clean boundary's, and our margin for a real change is twice that. Without the refined run, what the guests add in the main method moved by a median 0.2% of the clean boundary's resistance, and by at most 3%, in 51 cells of 19 cases. A null test at copper's coherent twin was then 3.6% off, so without that run the margin is 7% at a boundary that reflects under a tenth.", "lab_check": "We found no usable measurement of what a known amount of an impurity adds to a boundary's resistance. On elemental metals' clean boundaries this method missed its lab check, as in earlier studies, since real polycrystals resisted up to several times as much.", "the_dilute_site": {"about": "In r²SCAN, PBEsol and RPBE, on r²SCAN's structures, scaled to each method's lattice, at a fixed length and at 0 K. A negative energy favours the boundary over the guest's lowest site in the bulk. In 20 tests, twice the area moved such an energy by about 0.04 eV on average (3 to 6% of the mean size), and by 0.2 eV at most. The lab check above isn't of these energies.", "sort": "in place of Al", "distance_from_the_boundary's_plane_A": 1.9, "segregation_energy_eV": {"r²SCAN": -0.23, "PBEsol": -0.21, "RPBE": -0.21}}, "by_coverage": [{"guests_per_nm2": 1.28, "guests'_spacing_along_their_rows_and_between_those_A": [8.9, 8.7], "doubts": ["Some of these results are doubtful; see the notes after them."], "results": {"r²SCAN": {"specific_resistance_fOhm_m2": 0.331, "conductance_per_fOhm_m2": 0.9644, "perfect_crystal's_ballistic_conductance_per_fOhm_m2": 1.42, "percent_of_channels_reflected": 31.9, "program's_estimate_of_the_k_sum's_error_in_the_conductance_percent": 0.7}, "PBEsol": {"specific_resistance_fOhm_m2": 0.296, "conductance_per_fOhm_m2": 1.036, "perfect_crystal's_ballistic_conductance_per_fOhm_m2": 1.49, "percent_of_channels_reflected": 30.6, "program's_estimate_of_the_k_sum's_error_in_the_conductance_percent": 0.7}, "LAK": {"specific_resistance_fOhm_m2": 0.341, "conductance_per_fOhm_m2": 0.9426, "perfect_crystal's_ballistic_conductance_per_fOhm_m2": 1.39, "percent_of_channels_reflected": 32.1, "program's_estimate_of_the_k_sum's_error_in_the_conductance_percent": 0.7}}, "clean_boundary's_specific_resistance_fOhm_m2": {"r²SCAN": 0.339, "PBEsol": 0.296, "LAK": 0.351}, "added_resistance_fOhm_m2": {"r²SCAN": -0.007, "PBEsol": 0.0, "LAK": -0.01}, "added_as_percent_of_the_clean": {"r²SCAN": -2, "PBEsol": 0, "LAK": -3}, "agreement": "The change is within our margin of 3% in every method.", "in_r²SCAN": {"guest's_neighbours_within_1.25_times_its_shortest_bonds_A": {"Al": [2.83, 2.83, 2.83, 2.88, 2.88, 2.91, 2.91, 3.05, 3.17, 3.17, 3.19, 3.32, 3.32]}, "widening_over_the_clean_boundary_A": -0.18, "grains'_slide_from_the_start_A": 0.25, "largest_change_in_a_distance_under_3.5_A_from_the_start_A": 1.2, "guest's_Bader_charge_e": "left out, as the program doubted its basins"}, "notes_on_the_results": {"doubts": ["From its start at the searched site the grains slid by 0.2 Å, and neighbours' distances changed by up to 1.2 Å. So the boundary has changed its form, and the added resistance includes that.", "In r²SCAN and PBEsol and LAK this cell or the clean one lacks the second, refined self-consistent run, so their difference is less sure."]}}, {"guests_per_nm2": 2.56, "guests'_spacing_along_their_rows_and_between_those_A": [5.6, 6.9], "doubts": ["Some of these results are doubtful; see the notes after them."], "results": {"r²SCAN": {"specific_resistance_fOhm_m2": 0.345, "conductance_per_fOhm_m2": 0.9507, "perfect_crystal's_ballistic_conductance_per_fOhm_m2": 1.41, "percent_of_channels_reflected": 32.8, "program's_estimate_of_the_k_sum's_error_in_the_conductance_percent": 0.6}, "PBEsol": {"specific_resistance_fOhm_m2": 0.312, "conductance_per_fOhm_m2": 1.02, "perfect_crystal's_ballistic_conductance_per_fOhm_m2": 1.5, "percent_of_channels_reflected": 31.8, "program's_estimate_of_the_k_sum's_error_in_the_conductance_percent": 0.6}, "LAK": {"specific_resistance_fOhm_m2": 0.353, "conductance_per_fOhm_m2": 0.9307, "perfect_crystal's_ballistic_conductance_per_fOhm_m2": 1.39, "percent_of_channels_reflected": 32.9, "program's_estimate_of_the_k_sum's_error_in_the_conductance_percent": 0.6}}, "clean_boundary's_specific_resistance_fOhm_m2": {"r²SCAN": 0.339, "PBEsol": 0.296, "LAK": 0.351}, "added_resistance_fOhm_m2": {"r²SCAN": 0.006, "PBEsol": 0.016, "LAK": 0.002}, "added_as_percent_of_the_clean": {"r²SCAN": 2, "PBEsol": 5, "LAK": 1}, "agreement": "The change is within our margin of 3% in some of the methods.", "in_r²SCAN": {"guest's_neighbours_within_1.25_times_its_shortest_bonds_A": {"Al": [2.81, 2.81, 2.81, 2.86, 2.86, 2.9, 2.9, 3.05, 3.22, 3.22, 3.24, 3.34, 3.34]}, "widening_over_the_clean_boundary_A": -0.16, "grains'_slide_from_the_start_A": 0.28, "largest_change_in_a_distance_under_3.5_A_from_the_start_A": 1.23, "guest's_Bader_charge_e": "left out, as the program doubted its basins"}, "notes_on_the_results": {"doubts": ["From its start at the searched site the grains slid by 0.3 Å, and neighbours' distances changed by up to 1.2 Å. So the boundary has changed its form, and the added resistance includes that.", "In r²SCAN and PBEsol and LAK this cell or the clean one lacks the second, refined self-consistent run, so their difference is less sure."]}}, {"guests_per_nm2": 5.12, "guests'_spacing_along_their_rows_and_between_those_A": [2.8, 6.9], "doubts": ["Some of these results are doubtful; see the notes after them."], "results": {"r²SCAN": {"specific_resistance_fOhm_m2": 0.353, "conductance_per_fOhm_m2": 0.9446, "perfect_crystal's_ballistic_conductance_per_fOhm_m2": 1.42, "percent_of_channels_reflected": 33.3, "program's_estimate_of_the_k_sum's_error_in_the_conductance_percent": 0.7}, "PBEsol": {"specific_resistance_fOhm_m2": 0.321, "conductance_per_fOhm_m2": 1.011, "perfect_crystal's_ballistic_conductance_per_fOhm_m2": 1.5, "percent_of_channels_reflected": 32.4, "program's_estimate_of_the_k_sum's_error_in_the_conductance_percent": 0.6}, "LAK": {"specific_resistance_fOhm_m2": 0.361, "conductance_per_fOhm_m2": 0.9243, "perfect_crystal's_ballistic_conductance_per_fOhm_m2": 1.39, "percent_of_channels_reflected": 33.4, "program's_estimate_of_the_k_sum's_error_in_the_conductance_percent": 0.7}}, "clean_boundary's_specific_resistance_fOhm_m2": {"r²SCAN": 0.339, "PBEsol": 0.296, "LAK": 0.351}, "added_resistance_fOhm_m2": {"r²SCAN": 0.014, "PBEsol": 0.025, "LAK": 0.01}, "added_as_percent_of_the_clean": {"r²SCAN": 4, "PBEsol": 8, "LAK": 3}, "agreement": "The change is within our margin of 3% in some of the methods.", "in_r²SCAN": {"guest's_neighbours_within_1.25_times_its_shortest_bonds_A": {"Al": [2.82, 2.82, 2.84, 2.9, 2.9, 3.09, 3.09, 3.11, 3.12, 3.44, 3.44], "Mg": [2.82, 2.82]}, "widening_over_the_clean_boundary_A": -0.19, "grains'_slide_from_the_start_A": 0.25, "largest_change_in_a_distance_under_3.5_A_from_the_start_A": 1.15, "guest's_Bader_charge_e": "left out, as the program doubted its basins"}, "notes_on_the_results": {"doubts": ["From its start at the searched site the grains slid by 0.2 Å, and neighbours' distances changed by up to 1.1 Å. So the boundary has changed its form, and the added resistance includes that.", "In r²SCAN and PBEsol and LAK this cell or the clean one lacks the second, refined self-consistent run, so their difference is less sure."]}}], "the_boundary": {"about": "In r²SCAN, for the clean boundary in the periodic bicrystal. A bond joins atoms within 3.41 Å. An atom is disturbed if its neighbours lie, as a root mean square, over a tenth of the shortest bond from their places in either grain.", "lattice_constants_A": [3.995, 3.995, 3.995], "energy_J_m2": 0.508, "excess_volume_A3_per_A2": 0.34, "repeat's_area_A2": 19.5, "the_boundary's_plane_is": "no mirror or glide plane", "disturbed_atoms_per_nm2": 30.7, "net_bonds_missing_per_nm2": 15.4, "shortest_distances_A": {"bicrystal": {"Al–Al": 2.7}, "bulk": {"Al–Al": 2.82}}}, "structure_at_5.12_guests_per_nm2": {"guest's_place_among_the_atoms_between_counted_from_0": 14, "repeat_in_the_plane_A": [[2.8246, 0.0, 0.0], [0.0, 6.9189, 0.0]], "lower_crystal": {"fills_the_heights_below_A": 3.58, "vectors_A": [[-2.8246, 0.0, 0.0], [0.0, -6.9189, 0.0], [1.4123, -2.3063, 0.8154]], "atoms_A": [["Al", 0.693, 3.179, 6.434]]}, "atoms_between_A": [["Al", 2.105, 3.193, 3.988], ["Al", 0.693, 0.893, 4.805], ["Al", 2.105, 5.517, 5.614], ["Al", 0.693, 3.21, 6.429], ["Al", 2.105, 0.908, 7.273], ["Al", 0.693, 5.527, 8.046], ["Al", 2.105, 3.218, 8.866], ["Al", 0.693, 0.917, 9.762], ["Al", 2.105, 5.55, 10.48], ["Al", 0.693, 3.236, 11.282], ["Al", 2.105, 0.987, 12.349], ["Al", 0.693, 5.543, 12.865], ["Al", 0.693, 2.847, 13.988], ["Al", 2.106, 4.904, 15.107], ["Mg", 0.693, 0.402, 15.426], ["Al", 2.106, 2.656, 16.588], ["Al", 0.693, 4.977, 17.475], ["Al", 2.106, 0.361, 18.179], ["Al", 0.693, 2.664, 19.059], ["Al", 2.106, 4.982, 19.9], ["Al", 0.693, 0.369, 20.676], ["Al", 2.106, 2.677, 21.51], ["Al", 0.694, 4.98, 22.337], ["Al", 2.106, 0.366, 23.129]], "upper_crystal": {"fills_the_heights_above_A": 23.546, "vectors_A": [[2.8246, 0.0, 0.0], [0.0, 6.9189, 0.0], [-1.4123, 2.3063, 0.8154]], "atoms_A": [["Al", 2.106, 4.972, 19.876]]}}, "run_times": ["r²SCAN relaxation between two leads, in our DFT code, 2 runs (42 atoms): 13 to 33 s each on 16 vCPUs (AMD EPYC, Intel Xeon 6975P-C).", "r²SCAN relaxation of a bicrystal and its third vector, in our DFT code (128 atoms): 103 s on 32 vCPUs (AMD EPYC 9755).", "r²SCAN relaxation of a bicrystal and its third vector, in our DFT code (128 atoms): 8 s on one H100.", "r²SCAN relaxation between two leads, in our DFT code, 2 runs (84 to 168 atoms): 35 to 101 s each on 32 vCPUs (AMD EPYC 9755, Intel Xeon).", "r²SCAN transmission in our DFT code, 2 runs (120 to 240 atoms): 64 to 154 s each on one H100.", "PBEsol transmission in our DFT code, 2 runs (120 to 240 atoms): 51 to 143 s each on one H100.", "LAK transmission in our DFT code, 2 runs (120 to 240 atoms): 118 to 271 s each on one H100.", "r²SCAN transmission in our DFT code, 2 runs (60 atoms): 846 to 862 s each on 16 vCPUs (Intel Xeon).", "PBEsol transmission in our DFT code, 2 runs (60 atoms): 332 to 1,344 s each on 16 vCPUs (AMD EPYC, Intel Xeon).", "LAK transmission in our DFT code, 2 runs (60 atoms): 1,064 to 1,323 s each on 16 vCPUs (Intel Xeon).", "r²SCAN relaxation of a bicrystal and its third vector, in our DFT code, 4 runs (32 to 64 atoms): 34 to 65 s each on 16 vCPUs (Intel Xeon, Intel Xeon 6975P-C)."]}